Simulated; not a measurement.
{"material": "amorphous Sn₆₂In₃₈ oxide", "family": "amorphous oxide semiconductors", "design": {"base": "Sn", "second": "In", "second_percent": 38, "third": null, "third_percent": 0, "fourth": null, "fourth_percent": 0}, "nominal_atomic_percent": {"In": 13.52, "O": 64.41, "Sn": 22.06}, "method": "One cell of this glass, which learned potentials quenched from the melt and DFT then relaxed. One cell's values scatter about the glass's. Springs kept the hot anions from pairing. So fast a quench leaves more disorder than a real glass has, and the composition may really crystallise or unmix. VASP then calculated the cells in r²SCAN+rVV10 at one k-point, without spin. A cell counts as relaxed if no force is over 0.15 eV/Å. A learned potential proposes how the ions follow a strain or a field, and directions in which it slides are pinned. That can leave one cell's modulus a fifth too high. The moduli are Voigt's averages, an upper bound. Neighbours are counted within 1.32 times the cation's usual distance to its three nearest anions, and their means are over the cations. The mean bond length averages each kind of bond's median. The formation energy is from the elements' crystals and molecules, whose runs had their own cutoff and k-meshes, with no correction. The electrons' responses are plain r²SCAN's. ε∞ is from our DFT code, by perturbation theory on a 3×3×3 mesh, with the cells as VASP had relaxed them. The ions' part of κ is VASP's, with Born charges from a finite field at one k-point. The spectrum is VASP's, of independent electrons on a 3×3×3 mesh, with the empty bands raised by HSE06's shift. Tauc's line is fitted where α is 30,000 to 200,000 per cm, and no gap is given where it ends well below the cells' lowest transitions. The index is at 633 nm, from our DFT code's ε∞, with that spectrum's dispersion.", "check_against_measurements": {"summary": "Against measurements on dense films and bulk glasses of oxides and oxynitrides, this method's mean error, and its root-mean-square error in a change, were: density 1% low and 5% (45 cases); Young's modulus 18% low and 21% (29 cases); index 1% high and 3% (34 cases); dielectric constant κ 3% low and 37% (76 cases); Tauc gap 13% low and 23% (31 cases, and 1 with no value). Over amorphous materials of all sorts, they were 1% high and 2% for 50 bond lengths, and 1% high and 13% for 53 coordination numbers. No formation energy or thermal conductivity was compared. Those cases had ε∞ from VASP's finite field at one k-point, so the index and κ with our DFT code's ε∞ haven't been compared with measurements.", "properties": {"density": {"bar": "met", "least_change_taken_as_resolved": "12%"}, "Young's modulus": {"bar": "missed, with an error in a change of 21% (23% among films), against a bar of 11% and 64% for predicting no change", "least_change_taken_as_resolved": "26%"}, "refractive index": {"bar": "missed, with an error in a change of 4.1% among films, against a bar of 3.5% and 19% for predicting no change", "least_change_taken_as_resolved": "7%"}, "dielectric constant κ": {"bar": "missed, with an error in a change of 37% (45% among films), against a bar of 15% and 90% for predicting no change", "least_change_taken_as_resolved": "57%"}, "mean bond length": {"bar": "missed, with an error in a change of 2.7% among films, against a bar of 2% and 22% for predicting no change", "least_change_taken_as_resolved": "4%"}, "mean coordination number": {"bar": "missed, with an error in a change of 13% (15% among films), against a bar of 10% and 69% for predicting no change", "least_change_taken_as_resolved": "17%"}}}, "atoms_in_the_cell": {"In": 14, "O": 67, "Sn": 23}, "density_g_per_cm3": 6.606, "youngs_modulus_gpa": 95.632, "mean_coordination": 5.838, "mean_bond_length_angstrom": 2.105, "formation_energy_ev_per_atom": -1.758, "static_dielectric_constant": 14.832, "refractive_index": 2.137, "tauc_gap_ev": 2.289, "bulk_modulus_gpa": 105.747, "shear_modulus_gpa": 35.438, "electronic_dielectric_constant": 4.312, "hse06_gap_between_levels_at_gamma_ev": 2.143, "failures": [], "structure_from_the_learned_potential": {"cubic_cell_side_angstrom": 11.087, "positions_angstrom": {"In": [[0.284, 10.074, 4.621], [0.936, 10.693, 10.029], [0.038, 4.375, 6.798], [6.047, 3.122, 11.067], [3.545, 8.923, 10.327], [3.695, 0.507, 1.001], [6.367, 4.593, 7.035], [10.672, 7.846, 11.017], [7.171, 4.388, 2.662], [5.016, 6.457, 4.1], [3.321, 5.295, 10.088], [7.072, 7.925, 9.497], [1.277, 2.58, 3.357], [0.692, 1.063, 7.167]], "O": [[5.514, 8.509, 10.787], [1.592, 8.74, 3.783], [2.825, 6.426, 3.666], [8.021, 2.002, 4.003], [6.872, 6.685, 2.548], [0.3, 6.39, 8.292], [5.014, 4.946, 0.146], [4.657, 7.868, 2.519], [2.776, 3.488, 4.467], [7.148, 1.59, 10.041], [3.105, 6.779, 8.626], [5.106, 10.384, 5.962], [9.849, 9.735, 3.047], [0.16, 8.16, 6.2], [7.967, 9.183, 0.66], [5.574, 7.841, 5.554], [1.706, 5.491, 6.202], [3.94, 3.875, 8.354], [0.645, 3.937, 1.917], [3.029, 11.073, 10.152], [9.389, 5.664, 6.616], [9.123, 4.802, 3.154], [10.639, 9.956, 0.249], [1.977, 3.726, 10.225], [8.357, 7.923, 4.48], [1.389, 8.487, 9.998], [10.191, 0.125, 6.055], [4.497, 5.604, 6.171], [5.757, 0.05, 1.22], [10.258, 9.145, 8.504], [10.961, 0.961, 3.512], [7.492, 4.243, 8.923], [1.127, 1.482, 9.143], [5.4, 1.13, 4.219], [10.469, 5.292, 0.172], [5.127, 4.667, 3.106], [3.965, 1.07, 7.557], [0.97, 7.062, 1.442], [9.096, 6.994, 9.499], [9.482, 7.189, 1.581], [3.084, 1.789, 2.501], [7.17, 6.463, 10.962], [2.796, 9.659, 1.2], [1.638, 2.981, 7.162], [0.294, 1.438, 0.692], [10.862, 6.311, 4.15], [7.85, 3.925, 0.718], [4.94, 3.098, 5.766], [4.283, 9.138, 8.258], [1.6, 10.097, 7.954], [9.566, 0.756, 8.777], [6.976, 2.45, 7.198], [7.368, 9.985, 9.168], [9.73, 2.719, 6.974], [6.048, 2.546, 2.142], [9.839, 3.485, 9.697], [6.174, 6.572, 8.116], [7.088, 5.122, 5.07], [1.895, 0.133, 5.609], [2.796, 8.168, 6.349], [3.43, 6.982, 0.364], [8.121, 8.531, 7.024], [4.269, 2.147, 10.746], [7.527, 11.034, 6.286], [8.359, 0.745, 1.409], [10.998, 3.288, 4.84], [7.059, 9.927, 3.505]], "Sn": [[1.484, 7.081, 4.975], [9.616, 1.888, 5.067], [8.843, 6.002, 4.727], [3.181, 4.056, 6.385], [8.594, 5.16, 10.415], [9.767, 7.387, 7.598], [8.221, 8.441, 2.489], [3.077, 2.134, 9.157], [2.65, 7.898, 2.168], [8.828, 10.352, 7.754], [6.858, 0.78, 2.846], [3.297, 10.31, 6.838], [5.488, 6.837, 0.931], [0.235, 3.33, 11.062], [4.543, 7.343, 7.281], [6.902, 9.273, 5.424], [4.472, 2.843, 3.593], [5.697, 1.231, 6.285], [8.45, 2.424, 8.635], [7.243, 10.865, 10.97], [10.237, 0.133, 1.741], [10.758, 5.707, 2.197], [1.488, 7.99, 8.032]]}}, "structure_relaxed_by_dft": {"cubic_cell_side_angstrom": 11.079, "positions_angstrom": {"In": [[0.274, 10.063, 4.595], [0.869, 10.665, 9.931], [0.023, 4.367, 6.863], [6.033, 3.132, 11.055], [3.535, 8.941, 10.332], [3.667, 0.515, 0.997], [6.372, 4.577, 7.037], [10.674, 7.843, 11.017], [7.181, 4.36, 2.675], [5.011, 6.456, 4.101], [3.317, 5.273, 10.092], [7.07, 7.939, 9.489], [1.264, 2.589, 3.369], [0.798, 1.041, 7.077]], "O": [[5.508, 8.521, 10.781], [1.586, 8.725, 3.78], [2.825, 6.409, 3.66], [8.007, 2.013, 3.978], [6.873, 6.687, 2.55], [0.3, 6.375, 8.318], [4.995, 4.938, 0.18], [4.652, 7.865, 2.522], [2.767, 3.499, 4.473], [7.124, 1.598, 10.047], [3.118, 6.716, 8.589], [5.146, 10.356, 5.971], [9.834, 9.731, 3.038], [0.171, 8.148, 6.218], [7.971, 9.177, 0.635], [5.6, 7.827, 5.552], [1.691, 5.488, 6.216], [3.935, 3.852, 8.358], [0.65, 3.944, 1.923], [2.981, 11.069, 10.135], [9.388, 5.684, 6.635], [9.13, 4.789, 3.161], [10.668, 9.943, 0.274], [1.957, 3.711, 10.211], [8.356, 7.91, 4.483], [1.398, 8.474, 9.972], [10.217, 0.151, 6.058], [4.51, 5.593, 6.165], [5.733, 0.035, 1.214], [10.257, 9.184, 8.528], [10.945, 0.967, 3.497], [7.458, 4.243, 8.938], [1.107, 1.463, 9.072], [5.382, 1.124, 4.219], [10.448, 5.297, 0.179], [5.137, 4.662, 3.123], [3.946, 1.044, 7.541], [0.974, 7.053, 1.439], [9.09, 7.009, 9.497], [9.472, 7.184, 1.582], [3.066, 1.818, 2.487], [7.15, 6.466, 10.947], [2.796, 9.659, 1.219], [1.64, 2.983, 7.151], [0.246, 1.466, 0.665], [10.857, 6.318, 4.153], [7.857, 3.922, 0.722], [4.929, 3.087, 5.768], [4.273, 9.104, 8.253], [1.611, 10.055, 7.89], [9.526, 0.759, 8.838], [6.938, 2.427, 7.231], [7.337, 9.998, 9.138], [9.641, 2.758, 6.968], [6.028, 2.539, 2.134], [9.85, 3.519, 9.649], [6.195, 6.564, 8.11], [7.119, 5.075, 5.089], [1.951, 0.102, 5.532], [2.825, 8.134, 6.319], [3.422, 6.986, 0.349], [8.133, 8.542, 7.029], [4.256, 2.143, 10.742], [7.567, 11.047, 6.239], [8.339, 0.736, 1.404], [10.985, 3.28, 4.873], [7.05, 9.918, 3.498]], "Sn": [[1.487, 7.065, 4.973], [9.579, 1.903, 5.084], [8.852, 5.991, 4.74], [3.178, 4.063, 6.391], [8.575, 5.173, 10.408], [9.78, 7.411, 7.609], [8.209, 8.432, 2.478], [3.062, 2.107, 9.156], [2.648, 7.894, 2.169], [8.826, 10.375, 7.751], [6.832, 0.774, 2.837], [3.321, 10.26, 6.802], [5.48, 6.839, 0.932], [0.216, 3.354, 11.057], [4.566, 7.32, 7.273], [6.934, 9.258, 5.416], [4.457, 2.846, 3.592], [5.681, 1.227, 6.282], [8.432, 2.432, 8.65], [7.22, 10.859, 10.954], [10.222, 0.146, 1.728], [10.749, 5.709, 2.205], [1.528, 7.942, 8.019]]}}, "run_times": ["melt and quench on the learned potential PET-MAD-S 1.6, 3 runs (101 to 104 atoms): 3,300 to 8,078 s each on 16 vCPUs (AMD EPYC).", "melt and quench on the learned potential PET-MAD-S 1.6, 3 runs (101 to 104 atoms): 8,531 to 8,857 s each on 4 vCPUs (AMD EPYC).", "r²SCAN response to a field in our DFT code, 4 runs (101 to 104 atoms): 28 to 32 s each on one H100."]}